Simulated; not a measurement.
{"formula": "C12H10Dy2O16", "space_group": "P-1", "property": "point defect", "of": {"defect": "C vacancy", "site": ["C", "2i", 0.3624, 0.5109, 0.0979]}, "method": {"name": "r²SCAN+rVV10 supercell at one k-point, searched from several starting structures in PBEsol, corrected for its size, and set against HSE06's band edges", "program": "VASP 6.6.1, with our DFT code for the band edges and the permittivity, and pydefect 0.10.1 for the correction"}, "notes": ["Only the nearest neighbours are listed, so longer bonds may be left out.", "The remaining notes are on the crystal's structure and ground state.", "Dy is calculated as trivalent, with its 4f electrons held in the core, so their moment and levels are left out. Its PAW file is pslibrary's, regenerated with an added f projector that was set by agreement with VASP.", "The gap in r²SCAN+rVV10 is usually too narrow, but the 4f levels that are left out, above all Pr's and Tb's, can really lie inside a wide gap, and make the real one narrower still."], "caution": "Some of these results are doubtful; see the notes after them.", "values": {"stable_charges": null, "transition_levels": null, "formation_energy_with_fermi_level_at_valence_band_top_eV": null, "formation_energy_with_fermi_level_in_mid_gap_eV": null}, "structure": {"cell": {"a": 6.016, "b": 8.541, "c": 8.862, "alpha": 110.51, "beta": 111.39, "gamma": 90.85}, "sites": [["Dy", "2i", 0.1937, 0.1473, 0.314], ["H", "2i", 0.0155, 0.1622, 0.6003], ["H", "2i", 0.1723, 0.7747, 0.5361], ["H", "2i", 0.2856, 0.8645, 0.9704], ["H", "2i", 0.2493, 0.5187, 0.171], ["H", "2i", 0.3121, 0.7765, 0.7881], ["C", "2i", 0.1808, 0.2061, 0.9361], ["C", "2i", 0.3519, 0.3555, 0.97], ["C", "2i", 0.3624, 0.5109, 0.0979], ["C", "2i", 0.3874, 0.5356, 0.51], ["C", "2i", 0.4919, 0.3439, 0.8714], ["C", "2i", 0.493, 0.8212, 0.2594], ["O", "2i", 0.0226, 0.8227, 0.5106], ["O", "2i", 0.041, 0.1212, 0.7787], ["O", "2i", 0.1802, 0.173, 0.0627], ["O", "2i", 0.1996, 0.8183, 0.8425], ["O", "2i", 0.1909, 0.4385, 0.4275], ["O", "2i", 0.4159, 0.9357, 0.2031], ["O", "2i", 0.4566, 0.1685, 0.5872], ["O", "2i", 0.4245, 0.6904, 0.609]], "relaxed_in": "r²SCAN+rVV10", "starting_structure": "a measured one from the Crystallography Open Database"}, "ground_state": {"method": "r²SCAN+rVV10", "program": "our DFT code", "energy_above_hull_meV_per_atom": 85, "magnetic_order_without_4f_moments": "none"}, "notes_on_the_results": {"notes": ["Charges from +2 to −2 were calculated, in a supercell of 120 atoms whose images lie 9.9 Å apart. There, at one mean-value k-point, away from Γ, VASP relaxed 15 defect structures with PBEsol, and then, with r²SCAN+rVV10, the best at each charge that the defect held. A relaxation stops, often at its first step in the second functional, once it is predicted to gain under 4 meV more in the first or 8 meV in the second, and that gain is counted. One that runs out of steps may have up to 50 meV left. The size correction (after Kumagai and Oba) uses a static permittivity of 4.2 to 6.7 by axis. Of three sites it is on the one that is lowest at a charge of 0, by 0.87 and 1.25 eV in PBEsol. Its other charges were started only there, and on another site its levels may differ. Of the six sites that C has, only three were calculated.", "The band edges are HSE06's, by our DFT code, 4.7 eV apart. Aligned by the mean electrostatic potential, HSE06's valence-band top lies 0.67 eV below r²SCAN+rVV10's, and its conduction-band bottom 0.42 eV above r²SCAN+rVV10's, whose gap is 3.62 eV with the supercell's settings. The 4f electrons of Dy are held in the core, so any band edge, level or trapping that they would bring is left out. Unless it is said below, a deep level stays put while those edges move, so its depth changes by that edge's shift.", "The defect's levels aren't settled, since at a charge of +1 a run didn't finish or didn't settle.", "The study goes on without counting those runs of the defect, so none of the numbers below is settled. As the Fermi level rises through the gap, the defect's charge goes from +1 to 0, then −1. (+1/0) lies 0.65 eV above the valence-band top and 4.06 eV below the conduction-band bottom. (0/−1) lies 4.22 eV above the valence-band top and 0.49 eV below the conduction-band bottom.", "At a charge of 0, one H atom nearby moves 2.5 Å, into the empty site, and then has 1 C at 1.11 Å, and 3 atoms have between them formed 1 C–H bond of 1.11 Å and 1 C–C bond of 1.57 Å. At a charge of −1, with one unpaired electron and 43% of the atoms' spin on two C, one H atom nearby moves 2.6 Å, into the empty site, and then has 1 C at 1.11 Å, and 3 atoms have between them formed 1 C–H bond of 1.11 Å and 1 C–C bond of 1.57 Å. At a charge of +1, with one unpaired electron and 52% of the atoms' spin on two C, one H atom nearby moves 2.5 Å, into the empty site, and then has 1 C at 1.12 Å, and 3 atoms have between them formed 1 C–H bond of 1.12 Å and 1 C–C bond of 1.54 Å.", "Formation energy, not settled: 1.95 eV with the Fermi level in mid-gap (1.30 eV at the valence-band top and 1.46 eV at the conduction-band bottom), with a chemical potential, counted from the element at 0 K, of 0.00 eV for C, in equilibrium with elemental C, solid CO₂ from the Materials Project and solid H₂O from the Materials Project. By these energies the crystal can't form from H₂ and O₂ at 1000 K and 1 bar (−0.71 eV for H and −1.10 eV for O), so, of the growths that its competing phases allow, the one that needs the least of those gases is taken, whether or not it is the best. These energies put the crystal 85 meV per atom above its competing phases of other formulas, so it is taken as level with them, which narrows the chemical potentials' range or fixes them.", "At a charge of +1 the defect can capture an electron from the conduction-band bottom, which frees 4.06 eV. Its luminescence isn't settled, since its levels aren't, so these numbers are only for information. The atoms then move, by 2.3 amu^½ Å in mass-weighted distance, and give 0.66 eV to phonons, so the emission peaks at 3.40 eV. Of that relaxation, 0.30 eV is the correction for the cell's size, mostly for the ions' polarisation beyond it. The motion and its forces are only those within the cell. By the forces that set off that motion, the phonons' mean energy is 124 meV, and so the Huang–Rhys factor is 5.3. That makes the band 0.68 eV wide at half its height in the cold, and 0.68 eV at 300 K. The two states' parabolas cross 4.3 eV up, which is the classical barrier to capture without light. Any error in HSE06's gap passes into these energies.", "At a charge of +1 at least one starting structure didn't settle, or rearranged the whole cell, and is left out."], "on_the_method": {"known_error": "This sort of defect wasn't checked systematically, but donors' levels deeper than 0.1 eV were 0.4 eV from measured ones on average, and anion vacancies' 0.6 eV; formation energies were 0.5 eV off for Schottky and Frenkel pairs, nearly all in halides, and a like calculation of neutral oxygen vacancies was 0.8 eV off."}}, "run_times": {"this_property": ["Our DFT code, r²SCAN single point, 2 runs (40 atoms): 8 s (36 k-points) and 19 s (120 k-points) on 16 vCPUs (AMD EPYC).", "Our DFT code, r²SCAN single point with band energies, 3 runs (40 atoms): from 11 s (36 k-points, bands at 37 k-points) to 18 s (36 k-points, bands at 113 k-points) on 16 vCPUs, summing to 43 s.", "Our DFT code, HSE06 single point with band energies (40 atoms, 18 k-points, bands at 3 k-points): 2.6 min on 16 vCPUs (AMD EPYC).", "Our DFT code, r²SCAN DFPT Γ-point phonons, permittivity and Born charges with their ground state (40 atoms, 36 k-points): 35 min on 16 vCPUs (AMD EPYC).", "pydefect, finite-size charge corrections, 15 runs: 2 to 3 s each on 4 vCPUs, summing to 34 s.", "Its runs, timed or not, include those on the perfect crystal, and any on an element, but not those behind its hull of competing phases."]}}